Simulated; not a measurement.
{"formula": "MnGeSe3", "space_group": "R-3", "property": "band gap", "method": {"name": "HSE06, without phonons or spin–orbit coupling", "program": "dft", "known_error": "In our tests HSE06 and r²SCAN disagreed on which magnets are half-metals, as on Co₂MnSi and Co₂FeSi, and we have no test of one spin's gap against measurement."}, "notes": ["HSE06 exaggerates a metal's splitting of the spins, and can make a half-metal of one that really has no such gap, or no moments.", "The calculation keeps the crystal's symmetry, so it could miss a gap that needs orbitals or charges to order, or atoms to pair.", "The remaining notes are on the crystal's structure and ground state.", "Without a U, r²SCAN+rVV10 can turn an insulating sulfide or selenide with moments into a metal, as r²SCAN did GaV₄S₈ in our tests, though most such metals had no gap in HSE06 either.", "r²SCAN+rVV10 can give a metal moments that are too large, or that the real one lacks, and can choose the wrong order."], "caution": "The crystal's structure or ground state is in some doubt; see the notes after the results.", "structure": {"cell": {"a": 6.38, "c": 19.375}, "sites": [["Mn", "6c", 0, 0, 0.1658], ["Ge", "6c", 0, 0, 0.439], ["Se", "18f", 0.0023, 0.3638, 0.4139]], "relaxed_in": "r²SCAN+rVV10", "starting_structure": "a calculated one from the Alexandria database"}, "values": {"band_gap_eV": 0.0, "gap_of_one_spin_eV": 2.19}, "ground_state": {"method": "r²SCAN+rVV10", "program": "dft", "energy_above_hull_meV_per_atom": 50, "band_gap_eV": 0.0, "magnetic_order": "ferromagnetic"}, "notes_on_the_results": {"notes": ["It is a half-metal in HSE06: the minority spin has a gap of 2.19 eV, with the Fermi level about 0.8 eV above the gap's lower edge.", "In r²SCAN+rVV10 it is a half-metal too.", "The remaining notes are on the crystal's structure and ground state.", "The Mn ions lie on a symmetry axis and, by a rough count from the net moment, may have their d level partly filled. Uniform strains that split it led to no clearly lower state, but no run started from a Jahn–Teller distortion that alternates from ion to ion. So r²SCAN+rVV10 could have missed a gap that needs such a distortion, or an order of the orbitals or charges."]}, "run_times": {"this_property": ["HSE06 single point with band energies, 2 runs (10 atoms, 81 k-points, bands at 12 k-points, spin-polarised): 86 s to 1.7 min each on 16 vCPUs (AMD EPYC).", "PBEsol+U single point, 2 runs (10 atoms, 16 k-points, spin-polarised): 5 to 6 s each on 4 vCPUs (AMD EPYC).", "PBEsol+U search for the lowest filling of the orbitals (10 atoms, 16 k-points, spin-polarised, light settings): 5 s on 4 vCPUs (AMD EPYC).", "Together these used 51 vCPU-minutes."]}}